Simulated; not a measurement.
{"formula": "Tl2Cr2O7", "space_group": "P-1", "property": "dielectric response", "method": {"name": "r²SCAN perturbation theory, at 0 K", "program": "dft", "known_error": "In our tests against measurements, in r²SCAN, electronic permittivities under 5, in transition metals' compounds, were typically 10% off (4 crystals), and static ones under 20 were 4% off (85, mostly measured at room temperature)."}, "notes": ["The indices and the reflectance, at normal incidence, hold well below the gap and above the vibrations, and the polarisability is by Clausius and Mossotti's relation. A single permittivity is a mean over directions, and the single index and the reflectance follow from the mean electronic permittivity. The principal indices are listed lowest first, and the birefringence is their spread.", "Tensors have x along a and y in the plane of a and b, and a Born tensor is that of the atom at its site's listed position, with a row for each direction of the field. An element's sites are numbered in the structure's order.", "The listed frequencies are harmonic, at Γ and transverse, with each degenerate set given once. Stability away from Γ wasn't calculated.", "The values leave out spin–orbit coupling.", "The remaining notes are on the crystal's structure and ground state.", "The gap in r²SCAN is typically 20 to 30% too narrow, by our tests."], "values": {"static_permittivity": 13.5, "electronic_permittivity": 4.21, "ionic_permittivity": 9.31, "refractive_index": 2.05, "principal_refractive_indices": [1.944, 2.097, 2.112], "birefringence": 0.168, "reflectance_below_the_gap": 0.119, "electronic_polarisability_Å3_per_formula_unit": 22.8, "static_permittivity_tensor": [[12.7, 1.5, 1.7], [1.5, 13.9, -0.6], [1.7, -0.6, 14.0]], "electronic_permittivity_tensor": [[4.43, 0.02, 0.14], [0.02, 4.39, -0.07], [0.14, -0.07, 3.82]], "born_charges_e": [{"site": "Tl1", "mean": 1.96, "tensor": [[1.97, 0.25, 0.21], [0.14, 1.96, -0.02], [-0.07, 0.05, 1.94]]}, {"site": "Tl2", "mean": 1.83, "tensor": [[1.78, 0.01, -0.13], [0.08, 1.82, -0.18], [0.01, -0.03, 1.9]]}, {"site": "Cr1", "mean": 3.07, "tensor": [[3.29, 0.11, -0.28], [0.12, 3.5, -0.55], [0.37, -0.14, 2.41]]}, {"site": "Cr2", "mean": 3.22, "tensor": [[3.44, -0.1, 0.26], [-0.11, 3.54, 0.68], [0.04, -0.5, 2.66]]}, {"site": "O1", "mean": -1.2, "tensor": [[-1.0, -0.67, -0.78], [-0.57, -1.0, -0.93], [-0.54, -0.74, -1.6]]}, {"site": "O2", "mean": -1.18, "tensor": [[-1.56, 0.63, 0.95], [0.46, -1.04, -0.42], [0.51, -0.34, -0.93]]}, {"site": "O3", "mean": -1.53, "tensor": [[-2.07, 0.73, -1.16], [0.54, -1.1, 0.39], [-0.87, 0.49, -1.43]]}, {"site": "O4", "mean": -1.57, "tensor": [[-1.71, 0.75, -0.52], [0.93, -1.6, 0.74], [-0.59, 0.54, -1.39]]}, {"site": "O5", "mean": -1.19, "tensor": [[-0.75, -0.54, 0.69], [-0.47, -0.88, 0.73], [0.67, 0.77, -1.94]]}, {"site": "O6", "mean": -2.01, "tensor": [[-1.85, -1.92, 0.13], [-2.07, -3.27, 0.37], [0.1, 0.26, -0.91]]}, {"site": "O7", "mean": -1.41, "tensor": [[-1.56, 0.75, 0.62], [0.93, -1.93, -0.81], [0.38, -0.37, -0.72]]}], "infrared_active_frequencies_cm-1": [30, 33, 43, 50, 56, 68, 77, 90, 100, 107, 112, 129, 214, 223, 235, 334, 371, 377, 382, 389, 391, 400, 562, 784, 921, 937, 954, 960, 971, 978], "permittivity_that_each_adds": [1.05, 0.99, 0.56, 0.81, 1.14, 1.76, 1.43, 0.12, 0.53, 0.11, 0.11, 0.0, 0.01, 0.0, 0.0, 0.0, 0.01, 0.0, 0.0, 0.01, 0.01, 0.0, 0.01, 0.29, 0.06, 0.09, 0.05, 0.07, 0.02, 0.06], "other_optical_frequencies_cm-1": [21, 30, 33, 37, 41, 46, 52, 71, 78, 87, 100, 104, 117, 125, 132, 216, 228, 237, 336, 369, 384, 387, 392, 394, 402, 564, 786, 927, 941, 950, 960, 967, 987], "highest_polar_longitudinal_frequency_cm-1": 1011}, "structure": {"cell": {"a": 7.302, "b": 7.454, "c": 7.689, "alpha": 109.15, "beta": 91.57, "gamma": 109.14}, "sites": [["Tl", "2i", 0.1204, 0.0077, 0.2539], ["Tl", "2i", 0.3098, 0.5848, 0.7331], ["Cr", "2i", 0.1973, 0.5149, 0.247], ["Cr", "2i", 0.4205, 0.1243, 0.7785], ["O", "2i", 0.025, 0.3291, 0.0949], ["O", "2i", 0.1006, 0.6575, 0.3887], ["O", "2i", 0.2652, 0.1551, 0.6473], ["O", "2i", 0.3117, 0.425, 0.3618], ["O", "2i", 0.3249, 0.0871, 0.9549], ["O", "2i", 0.365, 0.6533, 0.1344], ["O", "2i", 0.4816, 0.9338, 0.6656]], "relaxed_in": "r²SCAN", "starting_structure": "a measured one from the Crystallography Open Database"}, "ground_state": {"method": "r²SCAN", "program": "dft", "energy_above_hull_meV_per_atom": 0, "magnetic_order": "none"}, "notes_on_the_results": {"notes": ["Of the 9.31 that the ions add to the mean permittivity, 1.76 comes from the vibration at 68 cm⁻¹ (kinetic energy 39% Tl, 37% O and 24% Cr), 1.43 from that at 77 cm⁻¹ (50% O, 30% Cr and 20% Tl) and 1.14 from that at 56 cm⁻¹ (47% O, 33% Tl and 20% Cr). The lowest vibration that adds 0.1 or more is at 30 cm⁻¹ (85% Tl), and adds 1.05. The polar vibrations' mean frequency, weighted by what each adds and taken over inverse squares, is 49 cm⁻¹.", "The lowest optical vibration's kinetic energy is 72% Tl, 15% O and 13% Cr, and the highest one's 67% O and 33% Cr.", "The structure's symmetry forbids piezoelectricity."]}, "run_times": {"this_property": ["r²SCAN DFPT Γ-point phonons, permittivity and Born charges with their ground state (22 atoms, 48 k-points, further k-points of its own for the field's response): 73 s on 16 vCPUs (AMD EPYC)."]}}